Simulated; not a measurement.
{"formula": "TaNi2", "space_group": "I4/mmm", "property": "surface energy and work function", "of": {"face": "(0 0 1)", "termination": "Ni, with Ta at 1.30 Å beneath it as cut"}, "method": {"name": "r²SCAN on a slab", "program": "dft", "known_error": "In our r²SCAN tests, work functions were 0.2 eV too low on average and up to 0.7 (37 faces of 16 crystals), and five elements' mean surface energies within 21% of measurement; compounds' are untested."}, "notes": ["The slab has no spin, so any moment that Ni would take up at the face is left out.", "The surface stress is rough: in our test on one face of a metal, it went from 0.8 to 1.9 N/m with the mesh and the thickness.", "The cut breaks 40.4 Ni–Ni (2.58 Å) and 20.2 Ta–Ni (2.61 Å) bonds per nm², for the two new faces together.", "The slab is bare and stoichiometric. A learned potential (PET-OMat) chose its cut and starting positions, from which r²SCAN relaxed it. A reconstruction may have been missed, and no other thickness was tried.", "The values leave out spin–orbit coupling."], "structure": {"cell": {"a": 3.145, "c": 7.826}, "sites": [["Ta", "2a", 0, 0, 0], ["Ni", "4e", 0, 0, 0.3336]], "relaxed_in": "r²SCAN", "starting_structure": "a measured one from the Crystallography Open Database", "slab": {"atoms": 12, "thickness_A": 15.7, "surface_cell": {"a": 3.14, "b": 3.14, "gamma": 90.0}}}, "values": {"surface_energy_J_per_m2": 2.71, "work_function_eV": 5.12, "tensile_surface_stress_averaged_over_directions_N_per_m": 2.5, "outer_atoms_move_out_from_slab_middle_A": {"Ni": -0.06}}, "ground_state": {"method": "r²SCAN", "program": "dft", "energy_above_hull_meV_per_atom": 4, "magnetic_order": "none"}, "run_times": {"this_property": ["The learned potential PET-OMat, first guess at the structure, which DFT may not use (3 atoms): 6 s on 4 vCPUs (AMD EPYC).", "The learned potential PET-OMat, screening and relaxations of candidate slabs, 3 runs (at most 112 atoms): from 19 s (1 face) to 55 s (12 faces) on 16 vCPUs (Intel Xeon), summing to 96 s.", "r²SCAN relaxation in a fixed cell, 3 runs (cell with vacuum): from 25 s (12 atoms, 144 k-points, 3 steps) to 90 s (21 atoms, 81 k-points, 3 steps) on 16 vCPUs, summing to 2.7 min.", "r²SCAN single point, 2 runs (cell with vacuum): 31 s (21 atoms, 169 k-points) and 75 s (15 atoms, 324 k-points) on 16 vCPUs (AMD EPYC).", "r²SCAN single point, 4 runs: from 49 s (3 atoms, 5,070 k-points) to 67 s (3 atoms, 7,452 k-points) on 4 vCPUs, summing to 4.0 min.", "Together these used 1.9 vCPU-hours.", "These runs were for 3 cuts of its faces together."]}}